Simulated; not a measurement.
{"formula": "Rb2NiRhF6", "space_group": "I4/mmm", "property": "band gap", "method": {"name": "HSE06, without phonons or spin–orbit coupling", "program": "dft", "known_error": "In our tests on 44 magnetic insulators of 3d metals, HSE06 missed the measured gap, mostly an edge of absorption, by 0.7 eV on average, and was usually too wide."}, "notes": ["Whether the gap is direct is judged in the zone of the magnetic cell, which is twice as large as the crystal's primitive cell and folds its bands.", "Excitations within a partly filled d shell can absorb light far below this gap.", "An atomic sphere holds only a third to three quarters of a 4d or 5d ion's spin.", "The remaining notes are on the crystal's structure and ground state.", "r²SCAN+U can choose the wrong magnetic order, or give one to a crystal that really has none."], "caution": "The crystal's structure or ground state is in some doubt; see the notes after the results.", "structure": {"cell": {"a": 5.955, "c": 8.152}, "sites": [["Rb", "4d", 0, 0.5, 0.25], ["Ni", "2a", 0, 0, 0], ["Rh", "2b", 0, 0, 0.5], ["F", "4e", 0, 0, 0.2518], ["F", "8h", 0.2371, 0.2371, 0]], "relaxed_in": "r²SCAN+U (U = 2.4 eV on Ni)", "starting_structure": "a calculated one from the Alexandria database"}, "values": {"band_gap_eV": 2.76, "gap_type": "indirect", "least_direct_gap_eV": 3.05, "sizes_of_the_largest_moments_within_atomic_spheres_μB": {"Ni": 1.74, "Rh": 0.7}}, "ground_state": {"method": "r²SCAN+U", "program": "dft", "energy_above_hull_meV_per_atom": 91, "band_gap_eV": 0.94, "magnetic_order": "antiferromagnetic"}, "notes_on_the_results": {"notes": ["The remaining notes are on the crystal's structure and ground state.", "The ground state leaves out spin–orbit coupling, which is strong on Rh, and can change or remove the moments, and with them the order and any gap."]}, "run_times": {"this_property": ["HSE06 single point (20 atoms, 32 k-points, spin-polarised): 40 s on 16 vCPUs (Intel Xeon)."]}}